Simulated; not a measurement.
{"formula": "K2FeVS4", "space_group": "Fddd", "property": "relaxed structure and formation energy", "method": {"name": "r²SCAN+rVV10", "program": "dft"}, "notes": ["A learned potential took the relaxation's first steps, and DFT finished it. No distortion of lower symmetry was looked for, except any that an order of spins or orbitals brings, so the crystal may be unstable against one.", "The hull is built from a list of measured and predicted phases of these elements, in the same method. Most of those were relaxed by a learned potential and then loosely by DFT, which in a few left the potential's cell as it was.", "In our tests the cohesive energies of 22 transition metals missed by 0.4 eV per atom on average, and a compound carries its elements' errors in proportion.", "Our list of phases has no other structure of this formula, so none was compared.", "Its gap is called direct or indirect in the zone of the magnetic cell, which is twice as large as the crystal's primitive cell and folds its bands.", "r²SCAN's large moments can open a gap in a chalcogenide or pnictide of Fe, Co or Ni that is really a metal, as FeSe is, though a real gap may also be over twice as wide.", "r²SCAN+rVV10 can choose the wrong magnetic order, or give one to a crystal that really has none."], "structure": {"origin_choice": 2, "cell": {"a": 5.418, "b": 12.761, "c": 22.595}, "sites": [["K", "16g", 0.125, 0.125, 0.4471], ["Fe", "8a", 0.125, 0.125, 0.125], ["V", "8b", 0.125, 0.125, 0.625], ["S", "32h", 0.1141, 0.2756, 0.9297]], "relaxed_in": "r²SCAN+rVV10", "before_relaxation": {"source": "a guess, made by putting other elements into a structure that a learned potential had relaxed, and scaling its cell", "space_group": "Fddd", "origin_choice": 2, "cell": {"a": 5.574, "b": 12.923, "c": 22.745}, "sites": [["K", "16g", 0.125, 0.125, 0.4443], ["Fe", "8a", 0.125, 0.125, 0.125], ["V", "8b", 0.125, 0.125, 0.625], ["S", "32h", 0.1099, 0.2761, 0.9304]]}}, "values": {"formation_energy_eV_per_atom": -1.242, "energy_above_hull_meV_per_atom": 0, "cohesive_energy_eV_per_atom": 4.24, "band_gap_eV": 0.91, "gap_is_direct": false, "least_direct_gap_eV": 0.98, "density_g_per_cm3": 2.66, "volume_Å3_per_atom": 24.41, "magnetic_order": "antiferromagnetic", "kind_of_order_is_decided_in_this_method": true, "net_moment_μB_per_formula_unit": 0.0, "dimensions_of_bonding": 3, "is_polar": false, "nearest_neighbours_Å": {"V–S": 2.19, "Fe–S": 2.27, "K–S": 3.3}, "neighbours": {"K": "8 S at 3.30 to 3.45 Å", "Fe": "4 S at 2.27 Å and 2 V at 2.71 Å [FeS₄ tetrahedron, angles 103 to 114°]", "V": "4 S at 2.19 Å and 2 Fe at 2.71 Å [VS₄ tetrahedron]", "S": "1 V at 2.19 Å, 1 Fe at 2.27 Å (V–S–Fe 75°) and 4 K at 3.30 to 3.45 Å"}, "shortest_distances_of_other_pairs_Å": {"K–Fe": 3.83, "K–V": 3.83}, "lowest_mixture_of_other_formulas": [{"formula": "K3Fe2S4", "space_group": "Pnma", "share_of_atoms": 0.281, "formation_energy_eV_per_atom": -1.126, "structure_is_from": "the Materials Project"}, {"formula": "KFeS2", "space_group": "C2/c", "share_of_atoms": 0.25, "formation_energy_eV_per_atom": -1.032, "structure_is_from": "the Materials Project"}, {"formula": "K3VS4", "space_group": "Pnma", "share_of_atoms": 0.25, "formation_energy_eV_per_atom": -1.392, "structure_is_from": "the Materials Project"}, {"formula": "V3S4", "space_group": "C2/m", "share_of_atoms": 0.219, "formation_energy_eV_per_atom": -1.323, "structure_is_from": "the Materials Project"}], "energy_above_that_mixture_meV_per_atom": -30}, "notes_on_the_results": {"notes": ["Through its 4 S, Fe shares edges with 2 V. Through its 4 S, V shares edges with 2 Fe. That count leaves out K.", "The formation energy is relative to bcc K, ferromagnetic bcc Fe, bcc V and orthorhombic S₈."], "on_the_method": {"known_error": "On compounds with a large volume per atom in our tests, it missed measured formation enthalpies by 0.06 eV per atom and volumes by 1.7% on average. Its competing phases and elements may have used any of our builds. Put on one zero, their energies agreed within 0.13 meV per atom in nine of ten, but about one magnetic run in fifty ended in another state."}}, "run_times": {"relaxation_and_ground_state": ["The learned potential PET-OMat, first guess at the structure, which DFT may not use (16 atoms): 13 s on 4 vCPUs (AMD EPYC).", "r²SCAN+rVV10 single point, 2 runs (16 atoms, spin-polarised): 49 s (40 k-points, light settings) and 2.0 min (20 k-points) on 4 vCPUs.", "r²SCAN+rVV10 relaxation (16 atoms, 48 k-points, spin-polarised, 6 steps): 21 s on 16 vCPUs (Intel Xeon).", "r²SCAN+rVV10 single point, 12 runs (spin-polarised): from 8 s (16 atoms, 48 k-points, light settings) to 42 s (32 atoms, 80 k-points) on 16 vCPUs (Intel Xeon), summing to 5.2 min.", "r²SCAN+rVV10 single point, 3 runs (16 atoms, 40 k-points, light settings): from 18 s to 43 s (spin-polarised) on 4 vCPUs (Intel Xeon), summing to 96 s.", "r²SCAN+rVV10 single point with band energies, 2 runs (32 atoms, 80 k-points, spin-polarised): 65 s (bands at 22 k-points) and 1.9 min (bands at 71 k-points) on 16 vCPUs (Intel Xeon).", "Together these used 2.6 vCPU-hours."]}}